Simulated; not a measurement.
{"material": "amorphous Zr₆₇W₃₃", "nominal_atomic_percent": {"W": 33.0, "Zr": 67.0}, "how_its_cells_were_made": "The learned potential PET-MAD-S 1.6 cooled 6 melts of about 100 atoms (starting temperature 2200 to 2500 K) at 17 to 52 K/ps, with its pressure corrected to DFT's, to 45% of their starting temperature, and then to 300 K in a few ps. VASP, in r²SCAN at one k-point, without spin, then relaxed each glass's atoms and volume at 0 K. So fast a quench leaves more disorder than a real glass has, and the composition may really crystallise or unmix.", "cell": "Number 6 of 6. One cell's values scatter about the glass's.", "atoms_in_the_cell": {"W": 33, "Zr": 67}, "structure": {"method": "A learned potential's quench, relaxed in r²SCAN by VASP.", "cubic_cell_side_angstrom": 12.782, "positions_angstrom": {"W": [[3.82, 4.1, 5.22], [11.61, 3.0, 8.97], [1.78, 7.72, 4.08], [3.04, 0.6, 8.75], [9.89, 6.85, 11.66], [4.15, 8.64, 8.62], [6.56, 8.96, 7.23], [8.24, 5.15, 12.71], [3.73, 9.59, 0.56], [8.03, 5.47, 9.97], [9.13, 9.89, 11.55], [12.75, 10.36, 10.86], [8.15, 11.07, 7.01], [10.1, 12.62, 2.89], [4.27, 9.01, 3.02], [5.24, 0.11, 10.38], [8.89, 3.36, 8.5], [10.1, 3.97, 10.97], [4.58, 11.96, 12.67], [1.45, 2.85, 9.52], [11.52, 8.22, 10.26], [11.93, 4.18, 3.77], [8.08, 11.63, 9.56], [6.1, 7.03, 9.31], [4.35, 2.66, 10.05], [2.47, 1.53, 1.4], [11.85, 8.37, 7.77], [8.48, 0.23, 5.03], [9.16, 10.86, 1.23], [1.62, 5.17, 3.87], [4.14, 6.56, 4.01], [3.08, 3.62, 7.68], [7.34, 7.62, 11.76]], "Zr": [[1.46, 9.67, 2.5], [0.18, 12.09, 3.14], [2.44, 12.01, 5.23], [0.44, 5.45, 8.63], [8.0, 6.1, 6.99], [1.93, 2.16, 3.94], [3.02, 10.75, 10.49], [4.24, 1.47, 6.43], [6.5, 4.98, 4.24], [5.1, 6.44, 6.67], [12.56, 5.67, 11.54], [10.94, 11.38, 5.64], [2.71, 4.14, 11.97], [1.47, 8.28, 9.09], [1.41, 11.58, 0.27], [9.34, 2.73, 3.29], [8.68, 8.47, 9.13], [6.82, 0.91, 8.1], [11.21, 12.19, 12.7], [1.01, 4.1, 1.37], [5.98, 4.04, 8.27], [5.06, 1.88, 0.21], [9.88, 0.82, 7.44], [7.02, 3.49, 1.64], [1.6, 10.94, 7.87], [10.5, 5.95, 8.74], [6.1, 9.98, 10.54], [0.17, 0.14, 9.82], [8.25, 10.47, 3.98], [12.33, 6.81, 2.29], [3.86, 9.19, 5.78], [12.45, 2.47, 11.79], [4.02, 4.12, 2.21], [11.54, 1.46, 4.81], [11.53, 9.13, 0.34], [5.76, 11.69, 5.08], [12.09, 6.5, 5.53], [7.55, 12.45, 12.14], [5.97, 6.78, 1.58], [5.18, 1.83, 3.67], [3.43, 5.7, 9.45], [12.18, 1.74, 1.9], [9.65, 8.53, 6.07], [8.94, 7.92, 1.53], [0.41, 9.44, 5.57], [7.18, 0.17, 2.39], [1.46, 8.36, 12.07], [0.66, 3.79, 6.26], [2.76, 6.78, 1.41], [5.6, 4.92, 11.64], [7.36, 2.54, 10.82], [9.43, 5.91, 3.74], [9.37, 1.92, 0.39], [11.02, 9.44, 3.3], [2.22, 6.58, 6.54], [4.38, 7.68, 11.51], [9.96, 0.95, 10.35], [6.71, 7.99, 4.44], [10.7, 4.67, 1.03], [10.33, 4.05, 6.2], [7.55, 2.73, 5.85], [3.84, 11.98, 2.55], [10.76, 10.84, 8.78], [2.52, 1.0, 11.53], [0.58, 0.97, 7.11], [6.53, 9.9, 1.07], [4.91, 11.28, 7.9]]}}, "density": {"method": "The volume that VASP's r²SCAN gave after the learned potential's quench.", "known_error": "Against 31 measured amorphous metals it was 3% high on average, and its root-mean-square error in a change was 9%.", "g_per_cm3": 9.68}, "resistivity": {"method": "Calculated by the Kubo–Greenwood formula, in r²SCAN without spin, by our plane-wave PAW DFT code, at 500 eV on a shifted 3×3×3 mesh. The formula's delta function is broadened to a half-width of 0.1 eV at 1/e of its height. The conductivity is averaged over the axes. The structure is VASP's relaxed one, with no thermal motion, so the temperature enters only by the Fermi function. Spin–orbit coupling, localisation beyond the cell, and a real sample's impurities, voids and surfaces are left out.", "known_error": "It narrowly missed our bar on 93 measured amorphous metals with under 40% of Mn, Fe and Co. It was about 10% low on average, and the root-mean-square error of the logarithm was 26% (32% among films), against 53% for one constant. By a split made afterwards, the 71 that are based on transition metals give 21% against 28%, with 83% of clearly different pairs in the right order, where our bar is 85%. All ten that measure over 300 µΩ cm came out at 0.4 to 0.7 of that. Only one of the 93 held nitrogen, and none was a boride or phosphide of an early transition metal.", "cautions": ["Some of these results are doubtful; see the notes after them."], "at_300_k_microohm_cm": 147.0, "at_other_broadenings_microohm_cm": {"0.05 eV": 153.0, "0.2 eV": 140.0, "0.4 eV": 135.0}, "notes_on_the_results": {"cautions": ["In this cell, Bragg reflections are stronger than in most of our glasses, and such partial order can lower the resistivity.", "In this cell, the program found no broadening at which the conductivity is level at 300 K.", "Among the checked alloys that were calculated at 100 to 200 µΩ cm, one constant did as well as this method (22%), so a small difference from another such alloy may not be real."]}}, "density_of_states": {"method": "Our sums over the same levels, in r²SCAN without spin, by our plane-wave PAW DFT code, each broadened by exp(−x²/s²) with s = 0.15 eV, and counting both spins.", "known_error": "It wasn't checked against measurements. A measured Sommerfeld coefficient is larger than the bare one, by the electrons' coupling to vibrations and spins.", "at_the_fermi_level_per_ev_and_atom": 1.0}, "run_times": ["r²SCAN ground state and Kubo–Greenwood sums in our DFT code (100 atoms): 395 s on 16 vCPUs (AMD EPYC)."]}